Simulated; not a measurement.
{"material": "amorphous SiO₂/largely crystalline HfO₂ with an oxide layer of 50% Bi and 50% Zr", "family": "dipole layers between amorphous silica and largely crystalline hafnia", "design": {"dopant": "Bi", "codopant": "Zr", "share": 50}, "added_cations_1e14_per_cm2": {"Bi": 3.63, "Zr": 3.63}, "method": "Learned potentials made this structure. NEP89 quenched the two films, and PET-MAD relaxed them, and then, with every mass set to 25 u, melted the middle of the stack at 5000 K, held it at 3200 K for 4.5 ps, cooled it to 1400 K in 9 ps and then to 100 K, and relaxed it. r²SCAN at 500 eV (PAW, Γ point, dipole correction) then relaxed it for up to 12 steps, towards 0.12 eV/Å. Atoms tagged 0 stayed where the potentials put them, and those tagged 2 moved as one body. The undoped stacks' and crystalline oxides' values were calculated beforehand in the DFT code, with the same PAW files. A threshold shift is the vacuum step of a blank, which is the same stack with a layer of HfO₂, less this stack's.", "check_against_measurements": "This method missed its check: for six elements, differences between mean shifts were 0.32 V off, where 0.25 was allowed and predicting no change gives 0.44. That supports a large change's direction, and not its size. The other quantities are unchecked. No measured shift was compared for Bi. No measured shift was compared for Zr.", "limits": "There is no silicon channel, gate metal or fixed charge, and the layer was put at the interface by hand. The potentials have no explicit long-range electrostatics. PET-MAD's energies favour large dipoles more than r²SCAN's do, so it probably exaggerates differences between layers. The slab's free faces can set its gap. The melt's height is fixed by an assumed volume for each oxide, which the added thickness mostly repeats.", "note": "This is one small glass. Its step scatters from glass to glass by 0.6 to 1.2 V, depending on the layer, so only the mean of many is a prediction. A state's shares are as the DFT code divides it among the atoms, and another division would give other shares.", "zero_of_the_shifts": "The blank only adds HfO₂ to HfO₂, which should shift nothing, yet its vacuum step lies 0.26 ± 0.05 V from that of the stack with no layer, for an unknown cause. So the zero of these shifts is unsure by about that much, and those from the blank were mostly more negative than the measured ones.", "threshold_shift_of_all_cells_V": {"mean": -0.333, "standard_error": 0.068, "cells": 127, "mean_from_the_stack_with_no_layer": -0.069}, "r2SCAN": {"vacuum_step_hafnia_less_silica_eV": -1.54, "slab_gap_eV": 3.679, "highest_filled_state_shares": {"Si": 0.02, "O": 0.85, "Hf": 0.01, "Zr": 0.02, "Bi": 0.11}, "lowest_empty_state_shares": {"Si": 0.01, "O": 0.43, "Hf": 0.06, "Zr": 0.02, "Bi": 0.48}, "threshold_shift_V": -0.552, "largest_force_left_eV_per_angstrom": 0.114, "dopants": {"Bi": {"effective_coordination_number": 3.85, "oxygen_bond_angstrom": 2.21, "share_of_its_oxygens_on_Si": 0.36, "share_of_its_oxygens_on_Hf": 0.57}, "Zr": {"effective_coordination_number": 5.18, "oxygen_bond_angstrom": 2.062, "share_of_its_oxygens_on_Si": 0.17, "share_of_its_oxygens_on_Hf": 0.67}}, "Si_O_Si_bridges": 44, "oxygens_on_one_Si": 8, "O_O_bonds": 0}, "structure_from_the_learned_potentials": {"cell_angstrom": [10.5, 10.5, 29.0], "elements": "Si O Si Si Si O O O O Si O O Si O O O O O Si O O Si O O Si Si O Si O Si O O O O Si O O Si O Si O O O Si Si O Si Si Si O Si O O O Si O O O O O O O O Si O O O O O Si O O O Hf Hf Hf Hf Hf Hf O Hf O Hf O O O O O Hf Hf O O O O Hf O O O Hf O O O O O Hf O O O O Hf Hf Hf Hf O O O O O O O O Hf O Hf O O O Hf O O O O Hf O O O O Hf O Hf O O Hf O Zr O O O Zr Zr O O Bi Zr O O Bi O Bi O O O O O O Bi", "tags": "1111011000111011111000110010011000100100011110010011110001100100001101111212212111112121222112222111121212112122121122111121122111221122222212221111111111111111111111", "positions_angstrom": [[8.448, 8.858, 11.607], [9.213, 10.252, 11.772], [2.37, 8.578, 14.824], [2.146, 7.01, 9.266], [8.864, 7.868, 6.17], [10.117, 2.087, 11.898], [1.177, 5.728, 9.601], [5.533, 2.681, 6.508], [7.373, 4.471, 5.868], [2.384, 2.802, 8.723], [3.468, 9.77, 14.677], [9.412, 4.287, 10.102], [5.16, 5.103, 11.59], [10.433, 10.126, 8.398], [4.602, 9.975, 10.175], [8.82, 1.26, 9.635], [8.724, 8.222, 10.143], [3.191, 1.638, 9.504], [7.665, 7.502, 9.146], [9.747, 3.645, 5.219], [7.304, 3.575, 8.312], [9.928, 2.061, 5.599], [8.739, 9.121, 19.611], [2.468, 7.66, 13.447], [4.35, 5.27, 8.628], [6.373, 3.944, 7.018], [2.31, 7.673, 10.749], [0.784, 9.171, 7.386], [3.167, 4.187, 8.508], [0.564, 2.995, 12.878], [10.09, 3.411, 14.137], [6.188, 0.344, 5.489], [8.029, 0.079, 7.334], [1.421, 7.861, 8.072], [0.525, 4.422, 10.329], [2.064, 2.247, 7.26], [4.922, 0.519, 7.841], [5.876, 2.085, 11.729], [10.311, 8.581, 6.249], [8.949, 4.845, 6.0], [3.718, 6.763, 8.707], [3.711, 5.724, 12.089], [8.756, 7.795, 12.774], [8.467, 4.608, 8.842], [4.603, 0.87, 9.388], [1.906, 10.106, 6.703], [2.13, 1.106, 6.126], [8.915, 1.262, 11.26], [5.07, 1.144, 6.341], [5.334, 5.141, 7.359], [5.538, 8.831, 10.801], [6.842, 9.23, 11.698], [5.67, 1.832, 10.136], [7.658, 5.914, 9.298], [7.746, 10.481, 5.728], [3.649, 1.097, 5.543], [9.071, 6.394, 5.495], [5.132, 4.949, 9.99], [6.311, 6.108, 12.067], [9.815, 1.931, 7.228], [0.899, 1.515, 5.128], [5.008, 1.139, 12.692], [9.45, 4.824, 7.557], [9.256, 0.728, 8.167], [8.181, 7.773, 7.655], [7.981, 8.925, 5.289], [5.495, 3.616, 12.167], [7.509, 1.83, 11.916], [8.751, 1.072, 5.011], [3.211, 7.298, 12.06], [6.172, 8.019, 9.529], [1.078, 3.103, 9.576], [1.862, 6.391, 20.345], [7.058, 9.229, 23.56], [9.075, 7.595, 18.167], [8.808, 6.645, 22.461], [5.306, 1.394, 22.458], [3.448, 4.896, 19.87], [5.306, 6.643, 22.462], [1.912, 2.257, 13.338], [7.145, 5.214, 19.931], [3.573, 8.926, 18.36], [8.748, 2.532, 18.663], [3.239, 3.75, 18.007], [1.805, 0.024, 23.929], [8.745, 1.133, 20.332], [0.061, 5.237, 21.981], [1.762, 3.808, 20.078], [0.057, 9.232, 23.56], [1.806, 6.644, 22.465], [0.054, 10.486, 21.976], [3.71, 1.279, 18.331], [10.192, 1.049, 18.305], [3.555, 10.481, 21.974], [0.057, 3.98, 23.562], [7.058, 2.507, 22.17], [1.804, 2.83, 23.986], [5.326, 6.382, 20.275], [6.946, 5.259, 16.65], [8.895, 6.01, 16.718], [8.884, 3.869, 20.152], [8.808, 8.081, 23.987], [0.086, 3.66, 18.167], [5.306, 0.022, 23.931], [6.969, 10.384, 19.783], [0.058, 7.762, 22.17], [5.386, 6.605, 16.638], [8.618, 3.287, 16.449], [8.805, 0.023, 23.935], [3.628, 10.361, 19.85], [8.808, 1.394, 22.46], [3.557, 9.23, 23.559], [10.487, 10.231, 19.85], [1.807, 8.084, 23.989], [1.76, 1.109, 20.112], [7.15, 6.661, 18.404], [7.059, 10.48, 21.975], [3.556, 7.756, 22.173], [6.434, 9.322, 17.916], [8.878, 6.392, 20.269], [0.432, 9.058, 18.055], [5.271, 2.665, 18.211], [0.056, 2.514, 22.167], [1.818, 2.277, 18.367], [7.198, 3.999, 18.335], [7.058, 7.756, 22.171], [8.804, 5.272, 23.932], [1.91, 7.774, 18.716], [2.536, 7.537, 16.101], [0.292, 6.467, 18.385], [5.307, 2.83, 23.984], [3.553, 5.229, 21.979], [0.114, 5.023, 19.88], [5.319, 1.115, 20.331], [7.054, 5.23, 21.976], [3.556, 2.507, 22.171], [5.305, 5.271, 23.934], [3.555, 3.978, 23.562], [8.808, 2.831, 23.988], [1.804, 1.396, 22.456], [5.45, 3.813, 16.533], [5.307, 8.081, 23.985], [7.057, 3.978, 23.56], [1.807, 5.273, 23.941], [5.261, 7.745, 18.631], [6.182, 1.108, 15.568], [3.469, 6.323, 18.354], [5.203, 3.862, 19.82], [7.101, 9.873, 16.055], [7.12, 7.039, 13.605], [4.589, 8.133, 11.902], [0.845, 4.327, 11.916], [3.67, 1.342, 14.369], [0.03, 10.42, 16.383], [8.84, 8.933, 16.7], [1.443, 1.407, 16.567], [3.595, 5.585, 16.303], [0.926, 9.288, 15.051], [7.782, 2.34, 14.692], [7.256, 5.412, 14.689], [7.024, 1.411, 18.336], [5.357, 9.1, 20.173], [6.552, 8.541, 14.757], [8.832, 0.622, 15.42], [1.772, 9.108, 20.196], [10.32, 4.53, 16.075]]}, "structure_after_r2SCAN": {"cell_angstrom": [10.5, 10.5, 29.0], "elements": "Si O Si Si Si O O O O Si O O Si O O O O O Si O O Si O O Si Si O Si O Si O O O O Si O O Si O Si O O O Si Si O Si Si Si O Si O O O Si O O O O O O O O Si O O O O O Si O O O Hf Hf Hf Hf Hf Hf O Hf O Hf O O O O O Hf Hf O O O O Hf O O O Hf O O O O O Hf O O O O Hf Hf Hf Hf O O O O O O O O Hf O Hf O O O Hf O O O O Hf O O O O Hf O Hf O O Hf O Zr O O O Zr Zr O O Bi Zr O O Bi O Bi O O O O O O Bi", "tags": "1111011000111011111000110010011000100100011110010011110001100100001101111212212111112121222112222111121212112122121122111121122111221122222212221111111111111111111111", "positions_angstrom": [[8.565, 8.9, 11.533], [9.286, 10.307, 11.709], [2.502, 8.792, 14.729], [2.152, 7.009, 9.254], [8.864, 7.868, 6.17], [10.149, 2.158, 11.905], [1.165, 5.739, 9.534], [5.533, 2.681, 6.508], [7.373, 4.471, 5.868], [2.384, 2.802, 8.723], [3.675, 9.896, 14.537], [9.415, 4.294, 10.102], [5.236, 5.16, 11.577], [10.433, 10.126, 8.398], [4.704, 10.039, 10.193], [8.842, 1.311, 9.616], [8.781, 8.246, 10.077], [3.206, 1.651, 9.512], [7.687, 7.502, 9.138], [9.747, 3.645, 5.219], [7.304, 3.575, 8.312], [9.928, 2.061, 5.599], [9.007, 9.562, 19.345], [2.568, 7.727, 13.45], [4.35, 5.27, 8.628], [6.373, 3.944, 7.018], [2.331, 7.642, 10.753], [0.784, 9.171, 7.386], [3.167, 4.187, 8.508], [0.716, 3.041, 12.792], [10.338, 3.549, 14.078], [6.188, 0.344, 5.489], [8.029, 0.079, 7.334], [1.421, 7.861, 8.072], [0.534, 4.435, 10.269], [2.064, 2.247, 7.26], [4.922, 0.519, 7.841], [5.928, 2.145, 11.666], [10.311, 8.581, 6.249], [8.949, 4.845, 6.0], [3.718, 6.763, 8.707], [3.789, 5.757, 12.121], [8.924, 7.844, 12.687], [8.467, 4.607, 8.839], [4.637, 0.917, 9.383], [1.906, 10.106, 6.703], [2.13, 1.106, 6.126], [8.973, 1.322, 11.233], [5.07, 1.144, 6.341], [5.334, 5.141, 7.359], [5.603, 8.861, 10.789], [6.934, 9.177, 11.697], [5.707, 1.922, 10.07], [7.669, 5.918, 9.306], [7.746, 10.481, 5.728], [3.649, 1.097, 5.543], [9.071, 6.394, 5.495], [5.144, 4.968, 9.986], [6.374, 6.195, 12.003], [9.815, 1.931, 7.228], [0.899, 1.515, 5.128], [5.022, 1.187, 12.561], [9.45, 4.824, 7.557], [9.256, 0.728, 8.167], [8.181, 7.773, 7.655], [7.981, 8.925, 5.289], [5.608, 3.68, 12.156], [7.554, 1.865, 11.871], [8.751, 1.072, 5.011], [3.269, 7.322, 12.051], [6.205, 8.043, 9.515], [1.054, 3.093, 9.536], [2.133, 6.838, 20.039], [7.336, 9.695, 23.27], [9.338, 8.021, 17.894], [9.086, 7.111, 22.171], [5.583, 1.859, 22.168], [3.682, 5.325, 19.626], [5.583, 7.108, 22.172], [2.061, 2.269, 13.163], [7.418, 5.661, 19.672], [3.872, 9.332, 18.055], [9.017, 2.952, 18.383], [3.445, 4.171, 17.732], [2.082, 0.49, 23.639], [9.019, 1.583, 20.043], [0.338, 5.702, 21.691], [2.009, 4.229, 19.823], [0.335, 9.698, 23.27], [2.083, 7.109, 22.175], [0.331, 10.952, 21.686], [3.954, 1.679, 18.071], [10.476, 1.479, 18.015], [3.832, 10.947, 21.684], [0.334, 4.446, 23.272], [7.335, 2.972, 21.88], [2.082, 3.296, 23.696], [5.618, 6.835, 20.009], [7.204, 5.604, 16.452], [9.116, 6.44, 16.46], [9.182, 4.317, 19.85], [9.085, 8.547, 23.697], [0.374, 4.084, 17.849], [5.583, 0.488, 23.641], [7.253, 10.789, 19.496], [0.335, 8.228, 21.88], [5.635, 6.92, 16.331], [8.81, 3.744, 16.245], [9.082, 0.488, 23.645], [3.885, 10.739, 19.562], [9.085, 1.86, 22.17], [3.834, 9.695, 23.269], [10.779, 10.65, 19.564], [2.084, 8.549, 23.699], [2.006, 1.549, 19.834], [7.406, 7.06, 18.134], [7.336, 10.945, 21.685], [3.833, 8.222, 21.883], [6.724, 9.709, 17.661], [9.148, 6.843, 19.988], [0.67, 9.471, 17.778], [5.549, 3.005, 18.075], [0.334, 2.98, 21.877], [2.057, 2.649, 18.069], [7.405, 4.367, 18.147], [7.335, 8.222, 21.881], [9.081, 5.738, 23.642], [2.192, 8.167, 18.317], [2.59, 7.842, 16.071], [0.539, 6.87, 18.091], [5.584, 3.296, 23.694], [3.83, 5.695, 21.689], [0.394, 5.46, 19.6], [5.607, 1.586, 20.003], [7.332, 5.696, 21.686], [3.833, 2.973, 21.881], [5.582, 5.737, 23.644], [3.833, 4.444, 23.272], [9.086, 3.296, 23.698], [2.081, 1.861, 22.166], [5.65, 4.18, 16.353], [5.584, 8.547, 23.695], [7.334, 4.444, 23.27], [2.084, 5.739, 23.651], [5.53, 8.145, 18.343], [6.397, 1.462, 15.259], [3.786, 6.7, 18.091], [5.419, 4.294, 19.596], [7.342, 10.266, 15.783], [7.212, 7.253, 13.471], [4.634, 8.171, 11.871], [0.957, 4.367, 11.826], [3.812, 1.483, 14.296], [0.238, 10.811, 16.099], [9.096, 9.356, 16.439], [1.757, 1.736, 16.287], [3.889, 5.757, 16.106], [1.104, 9.611, 14.809], [8.007, 2.77, 14.449], [7.507, 5.615, 14.492], [7.313, 1.799, 18.032], [5.621, 9.537, 19.895], [6.807, 8.825, 14.606], [9.046, 1.032, 15.164], [2.071, 9.545, 19.842], [10.547, 4.973, 15.82]]}, "run_times": ["melt and quench of 2 cells with the learned potential PET-MAD, 64 runs (166 atoms): 2,964 to 5,564 s each on 4 vCPUs (AMD EPYC).", "r²SCAN relaxation, 128 runs (166 atoms): 110 to 725 s each on 16 vCPUs (AMD EPYC, Intel Xeon).", "HSE06 single point, 4 runs (166 atoms): 494 to 808 s each on 16 vCPUs (AMD EPYC, Intel Xeon)."]}